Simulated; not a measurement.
{"formula": "Ho3TaO7", "space_group": "C222_1", "property": "infrared spectrum", "method": {"name": "r²SCAN, from the harmonic vibrations at Γ and the Born charges", "program": "our DFT code", "known_error": "In our tests of r²SCAN on 200 measured infrared and Raman lines of 41 crystals, half of the frequencies were within 1.6% and nine in ten within 7%, soft ones worst, but no intensity was compared with a measurement; none of those tests used our PAW files with 4f in the core."}, "notes": ["By symmetry, the optical modes are 14A, seen in Raman spectra alone; and 18B1 + 15B2 + 16B3, seen in both Raman and infrared spectra.", "Only a few kinds of bond are examined in naming a mode's motion, so it may also stretch others.", "The lines are at their harmonic, transverse frequencies. Stability away from Γ wasn't calculated. Intensities are areas, averaged over directions and for a mole of the formula as it's written. A relative one has the largest as 100, and is null where symmetry forbids the line. Brackets give the direction of the field that is absorbed. Only the main shares of the kinetic energy are given.", "The values leave out spin–orbit coupling.", "The remaining notes are on the crystal's structure and ground state.", "Ho is calculated as trivalent, with its 4f electrons held in the core, so their moment and levels are left out. Its PAW file is pslibrary's, regenerated with an added f projector that was set by agreement with VASP.", "The gap in r²SCAN is usually too narrow, but the 4f levels that are left out, above all Pr's and Tb's, can really lie inside a wide gap, and make the real one narrower still.", "The ground state's values with spin–orbit coupling are our DFT code's without it, plus the changes that VASP finds in r²SCAN, since our DFT code can't add it with our PAW files that hold 4f electrons in the core."], "values": {"infrared_active_lines": 49, "strongest_line_cm-1": 292, "its_intensity_km_per_mol": 1719, "total_intensity_km_per_mol": 11407, "highest_polar_longitudinal_frequency_cm-1": 899, "lines": [{"frequency_cm-1": 70, "symmetry": "B1 (∥ c)", "relative_intensity": 0, "raman_active": true, "kinetic_energy": "Ho 79%"}, {"frequency_cm-1": 82, "symmetry": "A", "relative_intensity": null, "raman_active": true, "kinetic_energy": "Ho 91%"}, {"frequency_cm-1": 83, "symmetry": "B2 (∥ b)", "relative_intensity": 0, "raman_active": true, "kinetic_energy": "Ho 69%, Ta 22%"}, {"frequency_cm-1": 87, "symmetry": "B3 (∥ a)", "relative_intensity": 0, "raman_active": true, "kinetic_energy": "Ho 87%"}, {"frequency_cm-1": 92, "symmetry": "B1 (∥ c)", "relative_intensity": 2, "raman_active": true, "kinetic_energy": "Ta 52%, Ho 31%, O 17%"}, {"frequency_cm-1": 94, "symmetry": "A", "relative_intensity": null, "raman_active": true, "kinetic_energy": "Ho 78%, Ta 19%"}, {"frequency_cm-1": 103, "symmetry": "B1 (∥ c)", "relative_intensity": 0, "raman_active": true, "kinetic_energy": "Ho 91%"}, {"frequency_cm-1": 119, "symmetry": "B3 (∥ a)", "relative_intensity": 7, "raman_active": true, "kinetic_energy": "Ho 87%"}, {"frequency_cm-1": 122, "symmetry": "B1 (∥ c)", "relative_intensity": 0, "raman_active": true, "kinetic_energy": "Ho 86%"}, {"frequency_cm-1": 124, "symmetry": "B2 (∥ b)", "relative_intensity": 6, "raman_active": true, "kinetic_energy": "Ho 49%, O 47%"}, {"frequency_cm-1": 129, "symmetry": "B1 (∥ c)", "relative_intensity": 0, "raman_active": true, "kinetic_energy": "Ho 76%"}, {"frequency_cm-1": 134, "symmetry": "A", "relative_intensity": null, "raman_active": true, "kinetic_energy": "Ho 97%"}, {"frequency_cm-1": 138, "symmetry": "B1 (∥ c)", "relative_intensity": 1, "raman_active": true, "kinetic_energy": "Ho 38%, Ta 36%, O 26%"}, {"frequency_cm-1": 150, "symmetry": "A", "relative_intensity": null, "raman_active": true, "kinetic_energy": "Ta 54%, Ho 24%, O 22%"}, {"frequency_cm-1": 157, "symmetry": "B1 (∥ c)", "relative_intensity": 1, "raman_active": true, "kinetic_energy": "Ta 49%, O 36%, Ho 16%"}, {"frequency_cm-1": 160, "symmetry": "B2 (∥ b)", "relative_intensity": 7, "raman_active": true, "kinetic_energy": "Ho 93%"}, {"frequency_cm-1": 167, "symmetry": "B3 (∥ a)", "relative_intensity": 16, "raman_active": true, "kinetic_energy": "Ho 63%, Ta 19%, O 18%"}, {"frequency_cm-1": 173, "symmetry": "B3 (∥ a)", "relative_intensity": 8, "raman_active": true, "kinetic_energy": "Ho 74%, O 15%"}, {"frequency_cm-1": 176, "symmetry": "B2 (∥ b)", "relative_intensity": 0, "raman_active": true, "kinetic_energy": "Ho 73%, O 24%"}, {"frequency_cm-1": 179, "symmetry": "A", "relative_intensity": null, "raman_active": true, "kinetic_energy": "Ho 95%"}, {"frequency_cm-1": 198, "symmetry": "B2 (∥ b)", "relative_intensity": 9, "raman_active": true, "kinetic_energy": "Ho 54%, Ta 27%, O 19%"}, {"frequency_cm-1": 202, "symmetry": "B2 (∥ b)", "relative_intensity": 10, "raman_active": true, "kinetic_energy": "Ta 70%, O 23%"}, {"frequency_cm-1": 226, "symmetry": "B2 (∥ b)", "relative_intensity": 2, "raman_active": true, "kinetic_energy": "Ho 72%, O 21%"}, {"frequency_cm-1": 239, "symmetry": "B1 (∥ c)", "relative_intensity": 65, "raman_active": true, "kinetic_energy": "O 90%"}, {"frequency_cm-1": 252, "symmetry": "B1 (∥ c)", "relative_intensity": 55, "raman_active": true, "kinetic_energy": "O 93%"}, {"frequency_cm-1": 259, "symmetry": "B3 (∥ a)", "relative_intensity": 8, "raman_active": true, "kinetic_energy": "O 88%"}, {"frequency_cm-1": 276, "symmetry": "A", "relative_intensity": null, "raman_active": true, "kinetic_energy": "O 87%"}, {"frequency_cm-1": 288, "symmetry": "B1 (∥ c)", "relative_intensity": 22, "raman_active": true, "kinetic_energy": "O 97%"}, {"frequency_cm-1": 291, "symmetry": "B2 (∥ b)", "relative_intensity": 3, "raman_active": true, "kinetic_energy": "O 93%"}, {"frequency_cm-1": 292, "symmetry": "B2 (∥ b)", "relative_intensity": 100, "raman_active": true, "kinetic_energy": "O 87%"}, {"frequency_cm-1": 306, "symmetry": "B3 (∥ a)", "relative_intensity": 12, "raman_active": true, "kinetic_energy": "O 88%"}, {"frequency_cm-1": 307, "symmetry": "B1 (∥ c)", "relative_intensity": 0, "raman_active": true, "kinetic_energy": "O 95%"}, {"frequency_cm-1": 313, "symmetry": "A", "relative_intensity": null, "raman_active": true, "kinetic_energy": "O 84%"}, {"frequency_cm-1": 317, "symmetry": "B3 (∥ a)", "relative_intensity": 60, "raman_active": true, "kinetic_energy": "O 88%"}, {"frequency_cm-1": 317, "symmetry": "A", "relative_intensity": null, "raman_active": true, "kinetic_energy": "O 98%"}, {"frequency_cm-1": 332, "symmetry": "A", "relative_intensity": null, "raman_active": true, "kinetic_energy": "O 95%"}, {"frequency_cm-1": 345, "symmetry": "B3 (∥ a)", "relative_intensity": 60, "raman_active": true, "kinetic_energy": "O 93%"}, {"frequency_cm-1": 364, "symmetry": "B1 (∥ c)", "relative_intensity": 6, "raman_active": true, "kinetic_energy": "O 97%"}, {"frequency_cm-1": 365, "symmetry": "B3 (∥ a)", "relative_intensity": 3, "raman_active": true, "kinetic_energy": "O 100%"}, {"frequency_cm-1": 384, "symmetry": "B2 (∥ b)", "relative_intensity": 9, "raman_active": true, "kinetic_energy": "O 91%"}, {"frequency_cm-1": 388, "symmetry": "B2 (∥ b)", "relative_intensity": 35, "raman_active": true, "kinetic_energy": "O 77%, Ta 21%"}, {"frequency_cm-1": 400, "symmetry": "B3 (∥ a)", "relative_intensity": 2, "raman_active": true, "kinetic_energy": "O 99%"}, {"frequency_cm-1": 403, "symmetry": "B1 (∥ c)", "relative_intensity": 0, "raman_active": true, "kinetic_energy": "O 98%"}, {"frequency_cm-1": 411, "symmetry": "B2 (∥ b)", "relative_intensity": 4, "raman_active": true, "kinetic_energy": "O 97%"}, {"frequency_cm-1": 430, "symmetry": "A", "relative_intensity": null, "raman_active": true, "kinetic_energy": "O 99%"}, {"frequency_cm-1": 437, "symmetry": "B3 (∥ a)", "relative_intensity": 7, "raman_active": true, "kinetic_energy": "O 94%"}, {"frequency_cm-1": 457, "symmetry": "A", "relative_intensity": null, "raman_active": true, "kinetic_energy": "O 100%"}, {"frequency_cm-1": 475, "symmetry": "B1 (∥ c)", "relative_intensity": 9, "raman_active": true, "kinetic_energy": "O 99%"}, {"frequency_cm-1": 478, "symmetry": "B2 (∥ b)", "relative_intensity": 3, "raman_active": true, "kinetic_energy": "O 97%"}, {"frequency_cm-1": 490, "symmetry": "B1 (∥ c)", "relative_intensity": 5, "raman_active": true, "kinetic_energy": "O 100%"}, {"frequency_cm-1": 495, "symmetry": "B3 (∥ a)", "relative_intensity": 13, "raman_active": true, "kinetic_energy": "O 99%"}, {"frequency_cm-1": 518, "symmetry": "B3 (∥ a)", "relative_intensity": 6, "raman_active": true, "kinetic_energy": "O 99%"}, {"frequency_cm-1": 527, "symmetry": "B1 (∥ c)", "relative_intensity": 18, "raman_active": true, "kinetic_energy": "O 97%", "motion": "stretches Ta–O"}, {"frequency_cm-1": 545, "symmetry": "A", "relative_intensity": null, "raman_active": true, "kinetic_energy": "O 99%"}, {"frequency_cm-1": 570, "symmetry": "A", "relative_intensity": null, "raman_active": true, "kinetic_energy": "O 98%", "motion": "stretches Ta–O"}, {"frequency_cm-1": 585, "symmetry": "B2 (∥ b)", "relative_intensity": 15, "raman_active": true, "kinetic_energy": "O 97%"}, {"frequency_cm-1": 624, "symmetry": "B3 (∥ a)", "relative_intensity": 13, "raman_active": true, "kinetic_energy": "O 99%"}, {"frequency_cm-1": 672, "symmetry": "B2 (∥ b)", "relative_intensity": 23, "raman_active": true, "kinetic_energy": "O 98%", "motion": "stretches Ta–O"}, {"frequency_cm-1": 681, "symmetry": "B1 (∥ c)", "relative_intensity": 26, "raman_active": true, "kinetic_energy": "O 99%", "motion": "stretches Ta–O"}, {"frequency_cm-1": 693, "symmetry": "B3 (∥ a)", "relative_intensity": 8, "raman_active": true, "kinetic_energy": "O 99%", "motion": "stretches Ta–O"}, {"frequency_cm-1": 723, "symmetry": "B1 (∥ c)", "relative_intensity": 0, "raman_active": true, "kinetic_energy": "O 99%", "motion": "stretches Ta–O"}, {"frequency_cm-1": 801, "symmetry": "A", "relative_intensity": null, "raman_active": true, "kinetic_energy": "O 100%", "motion": "stretches Ta–O"}, {"frequency_cm-1": 898, "symmetry": "B3 (∥ a)", "relative_intensity": 0, "raman_active": true, "kinetic_energy": "O 100%", "motion": "stretches Ta–O"}]}, "structure": {"cell": {"a": 7.48, "b": 10.425, "c": 7.38}, "sites": [["Ho", "4a", 0.0354, 0, 0], ["Ho", "8c", 0.2322, 0.2679, 0.759], ["Ta", "4a", 0.5019, 0, 0], ["O", "4b", 0, 0.1292, 0.25], ["O", "4b", 0, 0.5699, 0.25], ["O", "4b", 0, 0.8607, 0.25], ["O", "8c", 0.1797, 0.371, 0.0448], ["O", "8c", 0.2063, 0.377, 0.4757]], "relaxed_in": "r²SCAN", "starting_structure": "a calculated one from the Materials Project"}, "ground_state": {"method": "r²SCAN", "program": "our DFT code", "energy_above_hull_meV_per_atom": 0, "magnetic_order_without_4f_moments": "none"}, "notes_on_the_results": {"notes": ["The Born charges, as means over directions and each element's atoms, are 3.91 for Ho, 6.64 for Ta and −2.63 for O. A line's dipole needn't follow from the mean Born charges, since their principal values run from −4.53 to −1.45 for O."]}, "run_times": {"this_property": ["Our DFT code, r²SCAN DFPT Γ-point phonons, permittivity and Born charges with their ground state (22 atoms, 36 k-points, 144-point k-mesh for the field's response in a reduced basis): 8.2 min on 16 vCPUs (AMD EPYC)."]}}